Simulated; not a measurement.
{"formula": "Cu2MnGeS4", "space_group": "I-42m", "property": "effective masses", "method": {"name": "r²SCAN without spin–orbit coupling or phonons, as the bare bands' conductivity masses, averaged over each edge's carriers at 300 K", "program": "The DFT code and BoltzTraP2 26.3.1", "known_error": "We have no test on magnets, whose masses depend strongly on the functional."}, "notes": ["A carrier's mass is the harmonic mean over directions.", "The distance to the next band is the least at one k-point, among the states within 0.1 eV of the edge.", "The masses are averaged over magnetic domains.", "The moments are held in their order, which a real crystal may have lost at 300 K. Another order, even of nearly the same energy, can halve or double a heavy mass.", "The remaining notes are on the crystal's structure and ground state.", "r²SCAN can choose the wrong magnetic order, or give one to a crystal that really has none."], "caution": "Some of these results are doubtful; see the notes after them.", "values": {"electron_mass_mₑ": 0.51, "electron_masses_by_direction_mₑ": {"in the ab plane": 0.46, "along c": 0.62}, "electron_density_of_states_mass_mₑ": 0.45, "effective_density_of_conduction_states_at_300_K_per_cm3": 7.5e+18, "distance_to_the_next_conduction_band_of_its_spin_eV": 0.84, "hole_mass_mₑ": 1.6, "hole_density_of_states_mass_mₑ": 2.7, "effective_density_of_valence_states_at_300_K_per_cm3": 1.1e+20, "distance_to_the_next_valence_band_of_its_spin_eV": 0.01}, "structure": {"cell": {"a": 5.39, "c": 10.455}, "sites": [["Cu", "4d", 0, 0.5, 0.25], ["Mn", "2a", 0, 0, 0], ["Ge", "2b", 0, 0, 0.5], ["S", "8i", 0.2364, 0.2364, 0.3712]], "relaxed_in": "r²SCAN", "starting_structure": "a calculated one from the Alexandria database"}, "ground_state": {"method": "r²SCAN", "program": "dft", "energy_above_hull_meV_per_atom": 0, "magnetic_order": "antiferromagnetic"}, "notes_on_the_results": {"notes": ["The gap of these bands, 0.99 eV, is well under HSE06's, 1.92, but HSE06 can overstate the gaps of such compounds, so either may be the nearer.", "The magnetic cell is twice as large as the crystal's primitive cell. That folds the bands, so the next band can be the same one, brought from another wavevector.", "The remaining notes are on the crystal's structure and ground state.", "Without a U, the gap in r²SCAN of a compound with moments on an open d shell can be several times too narrow."]}, "run_times": {"this_property": ["r²SCAN single point with band energies, 6 runs (16 atoms, 128 k-points, spin-polarised): from 27 s (bands at 50 k-points) to 79 s (bands at 283 k-points) on 16 vCPUs (AMD EPYC), summing to 5.6 min.", "BoltzTraP2, band interpolation and Boltzmann transport (16 atoms, 8 bands, 630 irreducible k-points): 32 s on 4 vCPUs (AMD EPYC).", "Together these used 91 vCPU-minutes."]}}